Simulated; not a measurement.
{"formula": "MnZr2S4", "space_group": "C2/m", "property": "relaxed structure and formation energy", "method": {"name": "r²SCAN", "program": "dft", "known_error": "On magnetic metals in our tests, it missed measured formation enthalpies by 0.08 eV per atom and volumes by 2% on average. Its competing phases and elements may have used one too. Put on one zero, their energies agreed within 0.13 meV per atom in nine of ten, but about one magnetic run in fifty ended in another state."}, "notes": ["A learned potential took the relaxation's first steps, and DFT finished it. No distortion of lower symmetry was looked for, except any that an order of spins or orbitals brings, so the crystal may be unstable against one.", "The hull is built from a list of measured and predicted phases of these elements, in the same method. Most of those were relaxed by a learned potential and then loosely by DFT, which in a few left the potential's cell as it was.", "In our tests the cohesive energies of 22 transition metals missed by 0.4 eV per atom on average, and a compound carries its elements' errors in proportion.", "The states at the Fermi level are averaged over about 0.1 eV.", "A label such as S1 counts that element's sites, in the structure's order.", "The formation energy is relative to antiferromagnetic δ-Mn (lower in r²SCAN than its usual form), ω-Zr (lower in r²SCAN than its usual form) and orthorhombic S₈.", "Without a U, r²SCAN can turn an insulating sulfide or selenide with moments into a metal, as r²SCAN did GaV₄S₈ in our tests, though most such metals had no gap in HSE06 either.", "r²SCAN can give a metal moments that are too large, or that the real one lacks, and can choose the wrong order."], "caution": "Some of these results are doubtful; see the notes after them.", "values": {"formation_energy_eV_per_atom": -1.623, "energy_above_hull_meV_per_atom": 30, "cohesive_energy_eV_per_atom": 5.4, "band_gap_eV": 0.0, "states_at_fermi_level_per_eV_per_atom": 0.29, "unenhanced_sommerfeld_coefficient_mJ_per_K2_per_mol_of_atoms": 0.69, "density_g_per_cm3": 4.41, "volume_Å3_per_atom": 19.66, "magnetic_order": "antiferromagnetic", "kind_of_order_is_decided_in_this_method": true, "net_moment_μB_per_formula_unit": 0.0, "dimensions_of_bonding": 3, "is_polar": false, "nearest_neighbours_Å": {"Mn–S": 2.5, "Zr–S": 2.57}, "neighbours": {"Mn": "6 S (2 at 2.50 and 4 at 2.58 Å) and 2 Zr at 3.12 Å [MnS₆ octahedron]", "Zr": "6 S at 2.57 to 2.63 Å and 1 Mn at 3.12 Å [ZrS₆ octahedron, angles 86 to 94°]", "S1": "1 Mn at 2.50 Å and 3 Zr (2 at 2.57 and 1 at 2.59 Å)", "S2": "2 Mn at 2.58 Å and 3 Zr (1 at 2.62 and 2 at 2.63 Å)"}, "shortest_distances_of_other_pairs_Å": {"Zr–Zr": 3.52, "Mn–Mn": 3.61}, "lowest_mixture_of_other_formulas": [{"formula": "Zr2S3", "space_group": "C2/m", "share_of_atoms": 0.714, "formation_energy_eV_per_atom": -1.866, "structure_is_by_analogy": true}, {"formula": "MnS", "space_group": "F-43m", "share_of_atoms": 0.286, "formation_energy_eV_per_atom": -1.12, "structure_is_from": "the Materials Project"}], "energy_above_that_mixture_meV_per_atom": 30}, "structure": {"cell": {"a": 13.669, "b": 3.607, "c": 6.259, "beta": 116.86}, "sites": [["Mn", "2a", 0, 0, 0], ["Zr", "4i", 0.2557, 0, 0.2466], ["S", "4i", 0.1202, 0, 0.7943], ["S", "4i", 0.375, 0, 0.7121]], "relaxed_in": "r²SCAN", "before_relaxation": {"source": "a calculated one from the Alexandria database", "space_group": "C2/m", "cell": {"a": 13.575, "b": 3.589, "c": 6.241, "beta": 116.74}, "sites": [["Mn", "2a", 0, 0, 0], ["Zr", "4i", 0.2547, 0, 0.2474], ["S", "4i", 0.1183, 0, 0.7931], ["S", "4i", 0.3787, 0, 0.7136]]}}, "notes_on_the_results": {"notes": ["Through its 6 S, Mn shares faces with 2 Zr, edges with 2 Mn, and corners with 12 Zr. Through its 6 S, Zr shares a face with 1 Mn, edges with 6 Zr, and corners with 6 Mn.", "The MnS in the mixture lies 45 meV per atom below its usual form, which is in space group Fm-3m (COD 9008675).", "Learned potentials relaxed some other structures of this formula and put them higher, and DFT didn't calculate them, so one may still be lower. The nearest is in space group Cm, and is estimated to lie about 40 meV per atom higher.", "The relaxed crystal is itself among the listed phases, one from Alexandria.", "Its electrons could fill whole bands, but these overlap the next by at least 0.74 eV."]}, "run_times": {"relaxation_and_ground_state": ["The learned potential PET-OMat, first guess at the structure, which DFT may not use (7 atoms): 8 s on 4 vCPUs (Intel Xeon).", "r²SCAN single point (7 atoms, 64 k-points, spin-polarised): 11 s on 4 vCPUs (AMD EPYC).", "r²SCAN single point, 15 runs (spin-polarised): from 5 s (7 atoms, 432 k-points, light settings) to 25 s (28 atoms, 100 k-points, light settings) on 16 vCPUs (AMD EPYC), summing to 3.3 min.", "r²SCAN relaxation, 2 runs (spin-polarised): 17 s (14 atoms, 180 k-points, 4 steps) and 22 s (7 atoms, 288 k-points, 6 steps) on 16 vCPUs (AMD EPYC).", "r²SCAN single point with band energies (14 atoms, 384 k-points, bands at 225 k-points, spin-polarised): 45 s on 16 vCPUs (AMD EPYC).", "Together these used 77 vCPU-minutes."]}}